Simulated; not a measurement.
{"formula": "C5H8O3S", "space_group": "P-1", "property": "spin–orbit splittings at the band edges", "method": {"name": "r²SCAN with spin–orbit coupling", "program": "dft", "known_error": "In our tests on 11 semiconductors with no atom heavier than tellurium, r²SCAN's split-off energies were typically 5% under the measured ones (in Carrier and Wei, arXiv:cond-mat/0403409), while its gaps are usually too narrow, and its spin splittings have had only one test against measurement (Sakano et al., arXiv:1205.3005)."}, "notes": ["The bands, and so the gap, were made self-consistent with spin–orbit coupling, with no atom moved.", "The crystal has an inversion, which with time reversal keeps every level twofold, so no band's spins are split.", "Coordinates of k are in the reciprocal axes of the conventional cell.", "The remaining notes are on the crystal's structure and ground state.", "In a crystal of molecules, the gap in r²SCAN+rVV10 was typically 35 to 45% narrower than by G₀W₀ in our tests."], "values": {"r²SCAN_gap_without_the_coupling_eV": 4.11, "r²SCAN_gap_with_the_coupling_eV": 4.11, "valence_top_at": "near k = (0.25, 0.08, −0.5)", "conduction_bottom_at": "near k = (0.17, −0.33, 0.5)", "valence_spin_splitting_meV": 0, "valence_spin_splitting_coefficient_α_eV_Å": 0, "conduction_spin_splitting_meV": 0, "conduction_spin_splitting_coefficient_α_eV_Å": 0}, "structure": {"cell": {"a": 5.592, "b": 5.684, "c": 10.498, "alpha": 104.92, "beta": 91.83, "gamma": 107.51}, "sites": [["C", "2i", 0.081, 0.407, 0.1501], ["C", "2i", 0.1698, 0.9043, 0.6653], ["C", "2i", 0.2004, 0.756, 0.8725], ["C", "2i", 0.1948, 0.5093, 0.2953], ["C", "2i", 0.2514, 0.9776, 0.8131], ["H", "2i", 0.1018, 0.6348, 0.3555], ["H", "2i", 0.1002, 0.5746, 0.114], ["H", "2i", 0.1924, 0.2994, 0.0923], ["H", "2i", 0.2076, 0.0718, 0.6273], ["H", "2i", 0.268, 0.8291, 0.9782], ["H", "2i", 0.2575, 0.7671, 0.611], ["H", "2i", 0.3105, 0.6337, 0.826], ["H", "2i", 0.3971, 0.6103, 0.3058], ["O", "2i", 0.2292, 0.3506, 0.5104], ["O", "2i", 0.2851, 0.0801, 0.2935], ["O", "2i", 0.3462, 0.2014, 0.8756], ["S", "2i", 0.1617, 0.2537, 0.3674]], "relaxed_in": "r²SCAN+rVV10", "starting_structure": "a measured one from the Crystallography Open Database"}, "ground_state": {"method": "r²SCAN+rVV10", "program": "dft", "energy_above_hull_meV_per_atom": 195, "magnetic_order": "none"}, "notes_on_the_results": {"notes": ["Without the coupling, neither edge is a threefold level that lies clear of the other bands, so no split-off energy is given.", "The remaining notes are on the crystal's structure and ground state.", "Its volume ends 6% smaller than in the measured structure from which it began. The calculation leaves out thermal and zero-point expansion."]}, "run_times": {"this_property": ["r²SCAN single point, 2 runs (34 atoms): 4 s (32 k-points) and 10 s (126 k-points) on 16 vCPUs (AMD EPYC).", "r²SCAN single point with band energies, 3 runs (34 atoms, 32 k-points): from 6 s (bands at 15 k-points) to 12 s (bands at 102 k-points) on 16 vCPUs (AMD EPYC), summing to 25 s.", "r²SCAN+SOC single point with band energies (34 atoms, 32 k-points, with a search for the band edges over many further k-points): 13 s on 16 vCPUs (AMD EPYC).", "Together these used 14 vCPU-minutes."]}}